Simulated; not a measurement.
{"material": "amorphous SiO₂/largely crystalline HfO₂ with an oxide layer of 50% Dy and 50% La", "family": "dipole layers between amorphous silica and largely crystalline hafnia", "design": {"dopant": "La", "codopant": "Dy", "share": 50}, "added_cations_1e14_per_cm2": {"Dy": 3.63, "La": 3.63}, "method": "Learned potentials made this structure. NEP89 quenched the two films, and PET-MAD relaxed them, and then, with every mass set to 25 u, melted the middle of the stack at 5000 K, held it at 3200 K for 4.5 ps, cooled it to 1400 K in 9 ps and then to 100 K, and relaxed it. r²SCAN in our DFT code at 500 eV (PAW, Γ point, dipole correction) then relaxed it for up to 12 steps, towards 0.12 eV/Å. Atoms tagged 0 stayed where the potentials put them, and those tagged 2 moved as one body. The undoped stacks' and crystalline oxides' values were calculated beforehand in our DFT code, with the same PAW files. A threshold shift is the vacuum step of a blank, which is the same stack with a layer of HfO₂, less this stack's. The learned potential is poor for open 4f shells, so it melted Y in place of Dy, and only the DFT relaxation tells the two apart. There Dy is trivalent, with its 4f electrons held in the core, so their levels are left out of the gap.", "check_against_measurements": {"summary": "This method missed its check against measured shifts twice. At first, against the stack with no layer, only three of La, Al, Y, Mg and Sc had the right sign, where four were asked. The blank was brought in after that, and Ti, Ta, Sr and three lanthanides were tried, the last with Y standing in for them in the melt. Differences between layers were then 0.32 V off (root mean square), where 0.25 was allowed and predicting no change gives 0.44. Against the blank, ten of the 11 shifts were too negative, and two of the three measured as positive weren't reproduced. The most negative shift was about twice the largest reported for it, and for the four new elements with negative measured shifts, differences were no better than predicting none. So the check supports a large change's direction, and not its size. Most measured doses are unknown, and two values are inferred from abstracts. The other elements, and the gap, thickness and energy, are unchecked.", "properties": {"threshold shift": {"bar": "missed, with differences between layers 0.32 V off, where 0.25 was allowed and predicting no change gives 0.44, and two of three measured positive shifts not reproduced", "least_change_taken_as_resolved": "0.75 V"}}}, "limits": "There is no silicon channel, gate metal or fixed charge, and the layer was put at the interface by hand. The potentials have no explicit long-range electrostatics. PET-MAD's energies favour large dipoles more than r²SCAN's do, so it probably exaggerates differences between layers. The slab's free faces can set its gap. The melt's height is fixed by an assumed volume for each oxide, which the added thickness mostly repeats.", "caution": "Some of these results are doubtful; see the notes after them.", "zero_of_the_shifts": "The blank only adds HfO₂ to HfO₂, which should shift nothing, yet its vacuum step lies 0.26 ± 0.05 V from that of the stack with no layer, for an unknown cause. So the zero of these shifts is unsure by about that much, and those from the blank were mostly more negative than the measured ones.", "cells": 128, "threshold_shift_V": {"mean": -0.479, "standard_error": 0.073}, "added_thickness_angstrom": {"mean": 2.745, "standard_error": 0.024}, "slab_gap_r2SCAN_plus_HSE06_opening_eV": {"mean": 4.992, "standard_error": 0.048}, "energy_per_cation_from_crystalline_oxide_eV": {"mean": -0.327, "standard_error": 0.032}, "single_cells_shifts_V": [-0.89, 0.25, -0.19, -0.77, -1.36, -0.25, 0.58, -0.69, -0.52, -1.14, -0.43, -0.78, -1.85, -0.62, -0.23, -1.28, -1.01, 0.2, 0.19, -0.13, -1.4, -1.25, -0.73, -1.18, -0.06, 0.03, -1.98, -1.87, 0.52, 0.36, 0.59, 0.23, -2.35, 0.03, -0.63, -2.33, -1.01, 0.04, -0.28, -0.08, -0.1, 0.71, -1.4, -0.24, -0.23, -0.26, -0.7, -0.24, -1.47, -0.22, 0.45, -0.52, -0.28, -0.56, -1.13, 0.19, -0.79, -1.53, 0.89, -0.61, 0.1, -0.87, 0.44, -0.78, -0.45, -0.54, 0.82, -1.34, -0.29, -0.45, -0.55, 1.54, 0.59, -0.69, 0.39, -1.98, -1.99, -1.12, -1.87, -1.02, -1.04, -0.1, -0.91, -0.7, -0.88, -0.06, -1.28, 0.4, -0.03, -0.53, -0.25, -0.92, 1.15, 0.13, 0.17, -0.34, -1.54, 1.17, -1.07, -1.52, -1.08, -1.82, -0.8, -1.78, 2.26, -0.82, -0.9, 0.48, 0.59, -0.7, 0.16, -0.36, 0.64, -1.01, 1.03, -0.69, -0.19, -1.03, -0.74, 0.24, 0.75, -1.31, 0.23, -0.41, -1.18, -1.39, -0.13, -0.93], "report": "Means over 128 cells, each ± its standard error. Of its oxygens, 46% also bind Si and 56% Hf. Its depths have a standard deviation of 2.2 Å.\nLa: effective coordination number 5.2, with La–O bonds of 2.42 Å. Of its oxygens, 47% also bind Si and 55% Hf. Its depths have a standard deviation of 1.9 Å.\nAgainst the stack with no layer, Si–O–Si bridges change by −2.8 ± 0.2 a cell, and oxygens on just one Si by +5.7 ± 0.4. Against the blank, whose HfO₂ itself opens about two bridges, they change by −0.8 ± 0.2 and +1.6 ± 0.4.\nThickness added to the stack with no layer: +2.74 ± 0.02 Å. The melt was held 2.86 Å taller, by an assumed 39.4 Å³ for each added cation with its oxygen, so this thickness mostly repeats an input.\nGap of the whole slab: 4.99 ± 0.05 eV, against 5.09 in the blank. It is r²SCAN's mean of 3.99 eV, plus the 1.00 eV that HSE06 adds in 4 of the cells.\nIn r²SCAN the highest filled state lies 94% on O, with 29% in the two unmelted outer layers. In r²SCAN the lowest empty state lies 45% on O, 38% on Hf, 11% on La, with 55% in the two unmelted outer layers. A state's shares are as our DFT code divides it among the atoms, and another division would give other shares.\nEnergy to take in a cation from Dy₂O₃ (space group 206, relaxed in r²SCAN in VASP) and La₂O₃ (space group 164, relaxed in r²SCAN in VASP): −0.33 ± 0.03 eV. It includes what the fast quench leaves in the glass.\nThe learned potential is poor for open 4f shells, so it melted Y in place of Dy, and only the DFT relaxation tells the two apart. There Dy is trivalent, with its 4f electrons held in the core, so their levels are left out of the gap.\nr²SCAN's root mean square force on the melted atoms was 0.18 eV/Å before it relaxed them. The largest force left in a cell has a median of 0.10 eV/Å, and is at most 2.61.", "notes_on_the_results": {"known_limit": "Where our DFT code holds a lanthanide's 4f shell in the core, it uses pslibrary's PAW files with an added f projector. That projector was set by agreement with VASP, so a repeat in VASP isn't wholly independent. "}, "run_times": ["melt and quench of 2 cells with the learned potential PET-MAD, 64 runs (164 atoms): 2,774 to 5,912 s each on 4 vCPUs (AMD EPYC, Intel Xeon).", "r²SCAN relaxation in our DFT code, 128 runs (164 atoms): 111 to 2,070 s each on 16 vCPUs (AMD EPYC, Intel Xeon).", "HSE06 single point in our DFT code, 4 runs (164 atoms): 469 to 1,177 s each on 16 vCPUs (AMD EPYC, Intel Xeon)."]}